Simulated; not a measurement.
{"formula": "CsNpSn2Br8", "space_group": "P-1", "property": "band gap", "method": {"name": "HSE06, without phonons or spin–orbit coupling", "program": "dft", "known_error": "We have no test on such magnets, and in our tests on four magnetic dioxides of actinides HSE06 missed the measured gap by 0.3 eV on average."}, "notes": ["The least direct gap is taken within one spin.", "Spin–orbit coupling, which is left out, splits a partly filled f shell, and may change this gap markedly.", "Coordinates of k are in the reciprocal axes of the conventional cell.", "The remaining notes are on the crystal's structure and ground state.", "A partly filled 5f shell has several states in r²SCAN, and a calculation can end in one that is up to 0.1 eV per atom above the lowest, with another gap and another ranking of the magnetic orders.", "The ground state's moments on neptunium are the spins alone, without the orbital moments that spin–orbit coupling brings. The real moments on neptunium, and their order, may be quite different, or they may vanish.", "r²SCAN puts the filled 5f levels of neptunium too high and the empty ones too low, so the real gap may be much wider than r²SCAN's, as it was by 1.5 to 2 eV in our tests of three dioxides.", "r²SCAN+rVV10 can choose the wrong magnetic order, or give one to a crystal that really has none."], "caution": "The crystal's structure or ground state is in some doubt; see the notes after the results.", "structure": {"cell": {"a": 6.697, "b": 6.872, "c": 9.863, "alpha": 80.19, "beta": 82.9, "gamma": 89.77}, "sites": [["Cs", "1a", 0, 0, 0], ["Np", "1b", 0, 0, 0.5], ["Sn", "2i", 0.5064, 0.5259, 0.2427], ["Br", "2i", 0.2525, 0.3566, 0.4794], ["Br", "2i", 0.2739, 0.8861, 0.2817], ["Br", "2i", 0.256, 0.8388, 0.7036], ["Br", "2i", 0.233, 0.4467, 0.0825]], "relaxed_in": "r²SCAN+rVV10", "starting_structure": "a calculated one from the Alexandria database"}, "values": {"band_gap_eV": 2.97, "gap_type": "indirect", "valence_top_at": "zone-boundary point k = (0.5, 0, 0.5)", "conduction_bottom_at": "zone-boundary point k = (0, 0.5, 0)", "least_direct_gap_eV": 3.06, "least_direct_gap_at": "zone-boundary point k = (0, 0.5, 0)", "band_gap_with_spin_orbit_eV": null}, "ground_state": {"method": "r²SCAN+rVV10", "program": "dft", "energy_above_hull_meV_per_atom": 91, "band_gap_eV": 1.83, "band_gap_with_spin_orbit_eV": 1.58, "magnetic_order": "ferromagnetic", "kind_of_order_is_decided_in_this_method": false}, "notes_on_the_results": {"notes": ["Both edges belong to the majority spin.", "HSE06 with spin–orbit coupling isn't set up here for magnets. The change that the coupling makes in r²SCAN+rVV10 would leave a gap of 2.72 eV, but what it does to this partly filled shell there needn't hold in HSE06.", "The remaining notes are on the crystal's structure and ground state.", "The crystal's relaxation moved far from the starting structure.", "The magnetic order is undecided, since the lowest states are too close to rank with confidence."]}, "run_times": {"this_property": ["HSE06 single point with band energies, 2 runs (12 atoms, 18 k-points, bands at 9 k-points, spin-polarised): 13 to 15 min each on 16 vCPUs (Intel Xeon).", "PBEsol+U single point, 2 runs (12 atoms, 8 k-points, spin-polarised): 20 to 55 s each on 4 vCPUs (Intel Xeon).", "PBEsol+U search for the lowest filling of the orbitals (12 atoms, 8 k-points, spin-polarised, light settings): 38 s on 4 vCPUs (Intel Xeon).", "Together these used 7.6 vCPU-hours."]}}